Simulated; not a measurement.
{"formula": "CaAl2O(BO3)2", "space_group": "R-3c", "property": "surface energy and band edges", "of": {"face": "(0 1 -1 11)", "terminations": ["O (out of 3 O), with Al at 0.31 Å, CaOB (out of CaO2B2) at 0.74 Å, O at 1.30 Å, 2 O (out of 3 O) at 1.49 Å and O at 1.68 Å beneath it as cut", "O (out of 3 O), with Al at 0.31 Å, OB (out of CaO2B2) at 0.74 Å, O at 1.30 Å, 2 O (out of 3 O) at 1.49 Å and O at 1.68 Å beneath it as cut"]}, "method": {"name": "r²SCAN on a slab", "program": "dft"}, "notes": ["The cut isn't flat, but goes round some atoms.", "The cut breaks 6.7 Ca–O (2.38 Å) and 3.8 Al–O (1.78 Å) bonds per nm², for the two new faces together.", "The slab's two sides differ, so its energy and stress are their means, and any pair of numbers is in the order of the terminations.", "The slab is bare and stoichiometric. A learned potential (PET-OMat) chose its cut.", "The remaining notes are on the crystal's structure and ground state.", "The gap in r²SCAN is typically 20 to 30% too narrow, by our tests."], "caution": "Some of these results are doubtful; see the notes after them.", "structure": {"cell": {"a": 4.821, "c": 46.675}, "sites": [["Ca", "6b", 0, 0, 0], ["Al", "12c", 0, 0, 0.2141], ["B", "12c", 0, 0, 0.1343], ["O", "6a", 0, 0, 0.25], ["O", "36f", 0.0316, 0.4032, 0.0314]], "relaxed_in": "r²SCAN", "starting_structure": "a calculated one from the Materials Project", "slab": {"atoms": 144, "thickness_A": 17.9, "surface_cell": {"a": 4.82, "b": 21.96, "gamma": 83.7}}}, "values": {"mean_surface_energy_J_per_m2": null, "ionisation_energy_eV": null, "electron_affinity_eV": null}, "ground_state": {"method": "r²SCAN", "program": "dft", "energy_above_hull_meV_per_atom": 20, "magnetic_order": "none"}, "notes_on_the_results": {"notes": ["As cut, the slab has an electric field inside, from a polar cut or from charge that passes between its sides, and it wasn't relaxed. Another termination of this face needn't have one. Such a field tilts a slab's levels, and makes its energy depend on its thickness. So its figures are unreliable, and none is given as a value."], "on_the_method": {"known_error": "None applies, since it gives no value."}}, "run_times": {"this_property": ["The learned potential PET-OMat, first guess at the structure, which DFT may not use (24 atoms): 9 s on 4 vCPUs (Intel Xeon).", "The learned potential PET-OMat, screening and relaxations of candidate slabs, 5 runs: from 1.8 min (at most 128 atoms, 1 face) to 15 min (at most 128 atoms, 14 faces) on 16 vCPUs, summing to 31 min.", "r²SCAN relaxation in a fixed cell, 4 runs (cell with vacuum): from 31 s (48 atoms, 8 k-points, 7 steps) to 75 s (144 atoms, 4 k-points, 9 steps) on 16 vCPUs (AMD EPYC), summing to 3.3 min.", "r²SCAN single point, 15 runs: from 12 s (48 atoms, 6 k-points, cell with vacuum) to 8.7 min (120 atoms, 48 k-points, cell with vacuum) on 16 vCPUs (AMD EPYC), summing to 32 min.", "r²SCAN single point, 3 runs (24 atoms): from 20 s (70 k-points) to 27 s (80 k-points) on 4 vCPUs (AMD EPYC), summing to 69 s.", "r²SCAN single point with band energies, 2 runs (cell with vacuum): 1.9 min (96 atoms, 15 k-points, bands at 29 k-points) and 2.2 min (144 atoms, 10 k-points, bands at 13 k-points) on 16 vCPUs (AMD EPYC).", "r²SCAN single point with band energies, 2 runs (24 atoms, bands at 1 k-point): 7 s (16 k-points) and 7 s (25 k-points) on 4 vCPUs (AMD EPYC).", "HSE06 single point (24 atoms, 16 k-points): 8 s on 16 vCPUs (AMD EPYC).", "HSE06 single point (96 atoms, 3 k-points, cell with vacuum): 13 min on 32 vCPUs (AMD EPYC).", "HSE06 single point (48 atoms, 6 k-points, cell with vacuum): 8.0 min on 16 vCPUs (AMD EPYC).", "Together these used 28 vCPU-hours.", "These runs were for 5 cuts of its faces together."]}}